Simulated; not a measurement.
{"formula": "Y8AsP3S4", "space_group": "R-3m", "property": "optical response and colour of a metal", "method": {"name": "r²SCAN", "program": "dft", "known_error": "In our tests on 21 metals, its reflectance near 633 nm missed the measured one by 4 percentage points in the median, but by 19 to 28 in copper, TiN and AuAl₂, and in an earlier test by 38 in VN."}, "notes": ["The spectrum is that of independent particles, without local fields or spin–orbit coupling. The free electrons' damping isn't calculated, but taken as 0.1 eV. The transitions between bands are smeared by 0.1 eV, and their lifetimes, which would smooth peaks and dips, are left out.", "A reflectance is a flat surface's at normal incidence, and the colour is that of its mirror reflection in daylight. They and ε are means over polarisations. The film is free-standing and has that mean ε, and the sunlight is AM1.5G. The sphere is far smaller than the wavelength, and a value for a range is a mean over photon energy. The dip is the lowest clear local minimum from 390 to 750 nm, and its place is only rough.", "The lowest plasmon is taken as the first energy at which ε₁ rises through zero with an ε₂ under 2, or under 5 if that zero is sharp. The strongest peak of energy loss can lie far higher."], "values": {"unscreened_plasma_energy_of_free_electrons_eV": 4.79, "least_unscreened_plasma_energy_over_polarisations_eV": 4.6, "polarisation_of_plasmon_and_onset": "none, as they are those of the mean ε", "lowest_plasmon_eV": 1.83, "interband_onset_eV": null, "width_of_clear_window_above_plasmon_eV": 0.37, "reflectance_percent": {"450 nm": 23, "550 nm": 15, "633 nm": 3, "650 nm": 4}, "permittivity_at_633_nm": {"ε1": 1.5, "ε2": 0.75}, "dip_in_reflectance": {"wavelength_nm": 640, "reflectance_percent": 3}, "interband_ε2": {"0.5 eV": 3.6, "0.75 eV": 3.1, "1 eV": 1.9, "1.25 eV": 1.0, "1.5 eV": 0.62, "2 eV": 0.45, "3 eV": 5.2, "5 eV": 7.2}, "colour_CIELAB": {"L*": 43, "a*": -11, "b*": -21, "C*": 23}, "sunlight_absorbed_by_an_opaque_piece_percent": 48, "daylight_through_a_10_nm_film_percent": 82, "width_of_hyperbolic_range_eV": 0.0, "absorption_of_a_small_sphere_in_water_um2_per_um3": {"400 to 700 nm": 8.5, "700 to 1350 nm": 32}, "mean_interband_ε2_from_800_to_2500_nm": 2.0}, "structure": {"cell": {"a": 7.964, "c": 19.494}, "sites": [["Y", "6c", 0, 0, 0.2532], ["Y", "18h", 0.1642, 0.8358, 0.5854], ["As", "3a", 0, 0, 0], ["P", "9e", 0.5, 0, 0], ["S", "3b", 0, 0, 0.5], ["S", "9d", 0.5, 0, 0.5]], "relaxed_in": "r²SCAN", "starting_structure": "a calculated one from the Alexandria database"}, "ground_state": {"method": "r²SCAN", "program": "dft", "energy_above_hull_meV_per_atom": 4, "magnetic_order": "none"}, "notes_on_the_results": {"notes": ["The free electrons' plasma energy is 4.79 eV (4.9 across c and 4.6 along c). With the transitions between bands, the lowest plasmon lies at 1.83 eV, where the mean ε₁ rises through zero and ε₂, with the free electrons' part, is 0.82. By axis, the lowest plasmons are: 1.82 eV across c and 1.84 eV along c.", "Up to 8 eV, the mean ε₂ of the transitions between bands has a local peak of 7.8 at 6.6 eV. It is already over 1 at 0.3 eV, the lowest energy that is looked at, so no onset is given. But it falls under 1 higher up. Counting only energies below 5 eV, it stays there longest from 1.27 eV, and that stretch ends at 2.19 eV. It stays under 1 from the plasmon up to 2.19 eV, which is a clear window of 0.37 eV.", "Between 0.5 and 5 eV, a small sphere of it in water absorbs with its most prominent peak at 1.57 eV, where its cross-section for each volume is 152 μm² per μm³ and ε is −3.5 + 0.98i. The sphere's plasmon needs ε₁ near −3.5 and a small ε₂.", "From 6.84 eV to 7.62 eV, ε₁ is negative for one polarisation and positive for another. But to count as hyperbolic it has to be larger in size than ε₂ in both, and no such range is 0.05 eV wide. Within that stretch it comes nearest at 7.36 eV, where ε is −0.99 + 6.9i across c and 1.0 + 7.2i along c."]}, "run_times": {"this_property": ["r²SCAN single point with independent-particle optics (16 atoms, 6×6×6 k-mesh, 213 bands, k·p interpolation between the k-points): 2.6 min on 4 vCPUs (AMD EPYC)."]}}